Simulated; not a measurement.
{"formula": "Ru3IrO8", "space_group": "Immm", "property": "phonon spectrum", "method": {"name": "harmonic phonons by finite displacements in r²SCAN", "program": "The DFT code for the forces and phonopy 4.13 for the interpolation, with our own scripts for the force constants and sums", "known_error": "In our tests on crystals that r²SCAN makes magnetic metals, the highest optical frequency at Γ, without any longitudinal shift, was typically 4% from the measured one and at worst 19% (12 crystals), but it gave a stable ferromagnet (hcp Co) a large imaginary mode in two programs."}, "notes": ["The force constants are from frozen waves at 5 distinct wavevectors, on a superlattice that is at least 10 Å across.", "The electrons are smeared by 0.15 eV, which weakens any anomaly that comes from the Fermi surface.", "The sums over the modes are given whether or not the crystal survives to each temperature, and leave out anharmonicity, thermal expansion, the electrons' part and the spins' part.", "The forces are those of its calculated ferrimagnetic order at 0 K.", "The k-points can move a metal's low modes far: in our tests a denser mesh raised one by half in one metal, and made a large imaginary one real in another.", "The spectrum is that of this magnetic state, and weak moments that the real metal lacks could hide an instability.", "An instability that the Fermi surface causes between the calculated wavevectors could be missed, as could a weak one to a uniform strain.", "The Debye temperature is that of a Debye spectrum with the same mean frequency, and can lie far from the usual one, which rests on the sound waves.", "The dispersion's lines are in the reciprocal axes of the conventional cell, and run from Γ up to the wave that doubles the primitive cell. A point with * is interpolated, which is least sure for the lowest branches, and can make a real mode imaginary.", "Wavevectors q are in the reciprocal axes of the conventional cell.", "The values leave out spin–orbit coupling.", "The remaining notes are on the crystal's structure and ground state.", "Without a U, r²SCAN can turn an insulating oxide or halide with moments into a metal.", "The magnetic orders were compared without spin–orbit coupling, which is strong on Ru, and can change which is lowest.", "r²SCAN can give a metal moments that are too large, or that the real one lacks, and can choose the wrong order."], "caution": "Some of these results are doubtful; see the notes after them.", "structure": {"cell": {"a": 6.259, "b": 6.347, "c": 6.341}, "sites": [["Ru", "2a", 0, 0, 0], ["Ru", "4f", 0.2507, 0.5, 0], ["Ir", "2b", 0, 0.5, 0.5], ["O", "4i", 0, 0, 0.3058], ["O", "4j", 0.5, 0, 0.3061], ["O", "8n", 0.2496, 0.1941, 0]], "relaxed_in": "r²SCAN", "starting_structure": "an ordered model of a disordered alloy, made by putting other elements into a structure from the Materials Project or the Crystallography Open Database and relaxing it with the learned potential PET-OMat"}, "values": {"has_imaginary_modes": false, "highest_frequency_cm-1": 725, "optical_frequencies_at_gamma_cm-1": [184, 189, 191, 194, 215, 216, 276, 287, 317, 328, 329, 340, 355, 361, 413, 426, 430, 523, 534, 538, 539, 556, 572, 601, 622, 625, 634, 646, 672, 672, 690, 698, 706], "frequencies_at_zone_boundary_cm-1": {"q = (0, 0, 1)": [72, 85, 132, 151, 194, 206, 215, 234, 263, 267, 303, 310, 324, 339, 343, 352, 370, 381, 453, 458, 510, 531, 540, 542, 547, 576, 607, 619, 624, 635, 641, 668, 680, 687, 692, 705], "q = (1/2, 0, 1/2)": [113, 131, 145, 169, 194, 222, 230, 239, 250, 263, 264, 287, 308, 310, 360, 368, 393, 397, 410, 418, 513, 528, 552, 553, 557, 558, 593, 609, 646, 646, 657, 667, 672, 691, 701, 717], "q = (1/2, 1/2, 0)": [114, 130, 154, 171, 178, 220, 241, 241, 252, 259, 266, 287, 302, 316, 360, 365, 379, 400, 408, 412, 508, 518, 533, 556, 578, 578, 590, 602, 638, 647, 662, 669, 679, 689, 693, 695], "q = (0, 1/2, 1/2)": [129, 146, 155, 177, 183, 196, 200, 230, 230, 232, 305, 305, 330, 330, 332, 355, 412, 413, 417, 432, 522, 532, 554, 566, 572, 576, 578, 583, 642, 648, 657, 675, 677, 681, 697, 717]}, "dispersion_cm-1": {"(ζ, 0, 0)": {"ζ = 0": [0, 0, 0, 184, 189, 191, 194, 215, 216, 276, 287, 317, 328, 329, 340, 355, 361, 413, 426, 430, 523, 534, 538, 539, 556, 572, 601, 622, 625, 634, 646, 672, 672, 690, 698, 706], "ζ = 1/2*": [104, 108, 132, 144, 194, 227, 240, 243, 252, 267, 271, 273, 279, 332, 332, 386, 389, 401, 409, 412, 507, 523, 530, 552, 567, 582, 601, 605, 640, 640, 652, 652, 681, 681, 700, 707], "ζ = 1": [72, 85, 132, 151, 194, 206, 215, 234, 263, 267, 303, 310, 324, 339, 343, 352, 370, 381, 453, 458, 510, 531, 540, 542, 547, 576, 607, 619, 624, 635, 641, 668, 680, 687, 692, 705]}, "(0, ζ, 0)": {"ζ = 0": [0, 0, 0, 184, 189, 191, 194, 215, 216, 276, 287, 317, 328, 329, 340, 355, 361, 413, 426, 430, 523, 534, 538, 539, 556, 572, 601, 622, 625, 634, 646, 672, 672, 690, 698, 706], "ζ = 1/2*": [65, 102, 170, 176, 194, 195, 208, 224, 228, 238, 295, 305, 330, 337, 341, 362, 367, 405, 434, 438, 520, 527, 533, 560, 562, 571, 591, 618, 622, 647, 655, 673, 675, 686, 692, 701], "ζ = 1": [72, 85, 132, 151, 194, 206, 215, 234, 263, 267, 303, 310, 324, 339, 343, 352, 370, 381, 453, 458, 510, 531, 540, 542, 547, 576, 607, 619, 624, 635, 641, 668, 680, 687, 692, 705]}, "(0, 0, ζ)": {"ζ = 0": [0, 0, 0, 184, 189, 191, 194, 215, 216, 276, 287, 317, 328, 329, 340, 355, 361, 413, 426, 430, 523, 534, 538, 539, 556, 572, 601, 622, 625, 634, 646, 672, 672, 690, 698, 706], "ζ = 1/2*": [60, 90, 160, 162, 198, 198, 210, 225, 227, 231, 297, 314, 314, 347, 358, 361, 377, 418, 424, 441, 523, 523, 555, 559, 564, 570, 584, 606, 625, 646, 652, 669, 683, 693, 695, 713], "ζ = 1": [72, 85, 132, 151, 194, 206, 215, 234, 263, 267, 303, 310, 324, 339, 343, 352, 370, 381, 453, 458, 510, 531, 540, 542, 547, 576, 607, 619, 624, 635, 641, 668, 680, 687, 692, 705]}}, "density_of_states": {"bin_width_cm-1": 40, "percent_of_modes": [0, 1, 2, 5, 7, 8, 5, 8, 7, 4, 8, 0, 2, 10, 8, 5, 11, 9, 0]}, "mean_frequency_cm-1": 425, "mean_frequency_by_element_cm-1": {"Ru": 259, "Ir": 204, "O": 514}, "debye_temperature_of_the_mean_frequency_K": 815, "widest_gap_cm-1": 47, "branch_groups": [{"branches": 20, "range_cm-1": [0, 458], "kinetic_energy_percent": {"O": 44, "Ru": 42, "Ir": 14}}, {"branches": 16, "range_cm-1": [505, 725], "kinetic_energy_percent": {"O": 96}}], "zero_point_energy_meV_per_atom": 79.0, "vibrational_free_energy_meV_per_atom": {"50 K": 79, "100 K": 78, "200 K": 73, "298 K": 61, "600 K": -9, "1000 K": -156}, "vibrational_entropy_J_per_K_mol_atoms": {"50 K": 0.5, "100 K": 2.6, "200 K": 8.6, "298 K": 14.7, "600 K": 29.0, "1000 K": 40.9}, "isochoric_heat_capacity_J_per_K_mol_atoms": {"50 K": 1.3, "100 K": 5.3, "200 K": 12.8, "298 K": 17.5, "600 K": 22.6, "1000 K": 24.0}, "isochoric_specific_heat_at_298_K_J_per_g_K": 0.336, "mean_on_site_force_constant_N_per_m": {"Ru": 480, "Ir": 636, "O": 271}, "rms_displacement_along_one_axis_at_298_K_Å": {"Ru": 0.047, "Ir": 0.044, "O": 0.063}, "rms_displacement_along_one_axis_at_0_K_Å": {"Ru": 0.028, "Ir": 0.023, "O": 0.049}, "rms_displacement_by_axis_at_298_K_Å": {"Ru": {"a": 0.043, "b": 0.049, "c": 0.048}, "Ir": {"a": 0.041, "b": 0.045, "c": 0.046}, "O": {"a": 0.057, "b": 0.066, "c": 0.066}}}, "ground_state": {"method": "r²SCAN", "program": "dft", "energy_above_hull_meV_per_atom": 0, "magnetic_order": "ferrimagnetic"}, "notes_on_the_results": {"notes": ["The zone's boundary is listed only where a wave doubles the cell. The softest mode there has 56% of its kinetic energy on Ru, 34% on Ir and 10% on O, and moves the atoms mostly along b.", "It's calculated as a metal, without LO–TO splitting, so if the real crystal has a gap, the top of each band of modes may be too low."]}, "run_times": {"this_property": ["r²SCAN single point, 56 runs (spin-polarised): from 30 s (12 atoms, 768 k-points) to 3.5 min (24 atoms, 384 k-points) on 16 vCPUs, summing to 2.3 h.", "phonopy, phonon spectrum and thermal properties from given force constants (12 atoms): 2 s on 4 vCPUs (AMD EPYC).", "phonopy, phonon density of states from given force constants (12 atoms): 2 s on 4 vCPUs (AMD EPYC).", "phonopy, phonon dispersion from given force constants (12 atoms): 2 s on 4 vCPUs (AMD EPYC).", "Together these used 37 vCPU-hours."]}}